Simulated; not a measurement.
{"formula": "SrCa3Pd", "space_group": "Pmn2_1", "property": "orbital make-up of the electronic states", "method": {"name": "r²SCAN+rVV10, with Löwdin's projections of the states", "program": "our DFT code", "known_error": "In our tests on 61 crystals, our DFT code and VASP agreed within 0.05 eV on a centre and 1 point on a share nine times in ten, but another choice of orbitals often changes a share by 10 to 60% of itself, and typically moves a centre by 0.1 eV, or by 0.3 for an early metal's d and 0.7 for a metal's p."}, "notes": ["Our DFT code projects the states on free atoms' orbitals, made orthogonal by Löwdin's method, and our own script averages over energy, so counts and shares are approximate.", "A shell's centre is the mean energy of the middle 80% of its filled states, over all its element's atoms, and its marks are the means around their 10% and 90% points. Its count includes its share of the bonds, so a formally empty shell has one too.", "Energies are from the Fermi level, and states are counted down to −12 eV. A shell may have gaps between its marks, so its centre is a mean and needn't be a level. Weight in a distant band can pull a mark far out, and the centre too.", "Densities of states are of both spins, and are converged to about 5%, except beside narrow peaks and in dips. Those at the Fermi level are averaged over about 0.1 eV, so beside a steep edge they take in its tail.", "The rest of the states lies in shells that aren't named, such as most elements' outer s, or in no orbital, as between the atoms. Most metals' empty p shells aren't projected on, so their neighbours' counts and shares take in part of that weight.", "The empty d shells of Sr and Ca are projected on for the shares, and not for the counts.", "The d shells of Sr and Ca are wide enough to take in part of the neighbours' states, so their weight at the Fermi level can be too high."], "values": {"filled_shells": {"Pd 4d": {"electrons_per_atom": 9.7, "centre_eV": -3.28, "lower_mark_eV": -3.4, "upper_mark_eV": -3.2}}, "states_at_the_fermi_level_per_eV_per_atom": 0.64, "mean_states_per_eV_per_atom_in_ranges_from_the_fermi_level": {"−1.5 to 0 eV": 0.57, "−0.3 to 0 eV": 0.55, "0 to 0.3 eV": 0.9, "0 to 1.5 eV": 1.06}, "shares_at_the_fermi_level_percent": {"Ca 3d": 40, "Sr 4d": 24, "Pd 4d": 1, "the rest": 36}, "states_at_the_fermi_level_per_eV_per_atom_of_its_element": {"Sr 4d": 0.76, "Ca 3d": 0.42, "Pd 4d": 0.031}}, "structure": {"cell": {"a": 8.071, "b": 7.035, "c": 6.748}, "sites": [["Sr", "2a", 0, 0.1609, 0], ["Ca", "2a", 0, 0.8292, 0.4958], ["Ca", "4b", 0.2483, 0.3399, 0.4946], ["Pd", "2a", 0, 0.5104, 0.2487]], "relaxed_in": "r²SCAN+rVV10", "starting_structure": "a calculated one from the Alexandria database"}, "ground_state": {"method": "r²SCAN+rVV10", "program": "our DFT code", "energy_above_hull_meV_per_atom": 44, "magnetic_order": "none"}, "notes_on_the_results": {"notes": ["Within 1.5 eV of the Fermi level the density of states, per eV and atom and averaged over about 0.1 eV, is highest (1.30) at +0.90 eV. Within 1.5 eV of the Fermi level it is lowest (0.46) at −1.40 eV."]}, "run_times": {"this_property": ["Our DFT code, r²SCAN+rVV10 single point with density of states, 2 runs (10 atoms, 150 k-points, 800-point k-mesh for the density of states): 58 to 94 s each on 16 vCPUs.", "Of these, the runs added for the analysis of the shells (methods run: r²SCAN+rVV10) used 25 vCPU-minutes.", "Of these, the runs added for the analysis of the Fermi level (methods run: r²SCAN+rVV10) used 15 vCPU-minutes.", "A calculation may also rest on runs that weren't added for it."]}}